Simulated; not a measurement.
{"formula": "LaRuGa6", "space_group": "P4/mmm", "property": "orbital make-up of the electronic states", "method": {"name": "r²SCAN, with Löwdin's projections of the states", "program": "our DFT code", "known_error": "In our tests on 61 crystals, our DFT code and VASP agreed within 0.05 eV on a centre and 1 point on a share nine times in ten, but another choice of orbitals often changes a share by 10 to 60% of itself, and typically moves a centre by 0.1 eV, or by 0.3 for an early metal's d and 0.7 for a metal's p."}, "notes": ["Our DFT code projects the states on free atoms' orbitals, made orthogonal by Löwdin's method, and our own script averages over energy, so counts and shares are approximate.", "A shell's centre is the mean energy of the middle 80% of its filled states, over all its element's atoms, and its marks are the means around their 10% and 90% points. Its count includes its share of the bonds, so a formally empty shell has one too.", "Energies are from the Fermi level, and states are counted down to −12 eV, or −17 for La 5d, Ga 4s and Ga 4p. A shell may have gaps between its marks, so its centre is a mean and needn't be a level. Weight in a distant band can pull a mark far out, and the centre too.", "Densities of states are of both spins, and are converged to about 5%, except beside narrow peaks and in dips. Those at the Fermi level are averaged over about 0.1 eV, so beside a steep edge they take in its tail.", "The rest of the states lies in shells that aren't named, such as most elements' outer s, or in no orbital, as between the atoms. Most metals' empty p shells aren't projected on, so their neighbours' counts and shares take in part of that weight.", "The d shell of La is wide enough to take in part of the neighbours' states, so its weight in the filled states and at the Fermi level can be too high.", "The f shell of La is empty in the free atom, so its count is mixed in from other states, and its weight in the filled states and at the Fermi level depends much on the projection."], "structure": {"cell": {"a": 4.291, "c": 8.18}, "sites": [["La", "1a", 0, 0, 0], ["Ru", "1b", 0, 0, 0.5], ["Ga", "2h", 0.5, 0.5, 0.1478], ["Ga", "4i", 0, 0.5, 0.3348]], "relaxed_in": "r²SCAN", "starting_structure": "a calculated one from the Open Quantum Materials Database"}, "values": {"filled_shells": {"La 5d": {"electrons_per_atom": 2.1, "centre_eV": -2.51, "lower_mark_eV": -7.4, "upper_mark_eV": -0.5}, "La 4f": {"electrons_per_atom": 0.2, "centre_eV": -1.3, "lower_mark_eV": -4.7, "upper_mark_eV": -0.1}, "Ru 4d": {"electrons_per_atom": 7.6, "centre_eV": -2.0, "lower_mark_eV": -4.5, "upper_mark_eV": -0.6}, "Ga 4s": {"electrons_per_atom": 1.0, "centre_eV": -6.65, "lower_mark_eV": -9.6, "upper_mark_eV": -2.5}, "Ga 4p": {"electrons_per_atom": 2.0, "centre_eV": -3.48, "lower_mark_eV": -8.1, "upper_mark_eV": -0.7}}, "states_at_the_fermi_level_per_eV_per_atom": 0.41, "mean_states_per_eV_per_atom_in_ranges_from_the_fermi_level": {"−1.5 to 0 eV": 0.65, "−0.3 to 0 eV": 0.46, "0 to 0.3 eV": 0.37, "0 to 1.5 eV": 0.32}, "shares_at_the_fermi_level_percent": {"Ga 4p": 48, "Ru 4d": 28, "La 5d": 12, "Ga 4s": 5, "La 4f": 4, "the rest": 3}, "states_at_the_fermi_level_per_eV_per_atom_of_its_element": {"La 5d": 0.41, "La 4f": 0.14, "Ru 4d": 0.91, "Ga 4s": 0.028, "Ga 4p": 0.26}}, "ground_state": {"method": "r²SCAN", "program": "our DFT code", "energy_above_hull_meV_per_atom": 75, "magnetic_order": "none"}, "notes_on_the_results": {"notes": ["Within 1.5 eV of the Fermi level the density of states, per eV and atom and averaged over about 0.1 eV, is highest (0.97) at −1.35 eV. It stays above half of that from −1.73 to −0.43 eV, which reaches beyond those 1.5 eV. Within 1.5 eV of the Fermi level it is lowest (0.22) at +1.20 eV."]}, "run_times": {"this_property": ["Our DFT code, r²SCAN single point with density of states (8 atoms, 320 k-points, 1,800-point k-mesh for the density of states): 79 s on 4 vCPUs (Intel Xeon)."]}}